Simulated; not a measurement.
{"formula": "Li2Sb", "space_group": "P-62c", "property": "Seebeck coefficient against doping and temperature", "of": {"carriers": "holes"}, "method": {"name": "Boltzmann equation at a constant relaxation time, on r²SCAN's bands with spin–orbit coupling", "program": "The DFT code and BoltzTraP2 26.3.1", "known_error": "In our tests on six undoped semimetals at 300 K, it had the wrong sign in four, and missed the measured coefficients by 9 to 177 μV/K. In later tests with the DFT code on ScAs and WSi₂, whose bands overlap by over 1 eV, it had the right signs, and missed their small coefficients by up to 7 μV/K. Our only test on a doped crystal whose bands overlap by over 0.1 eV in r²SCAN was Cu₃SbSe₄, which is really a semiconductor, and there it missed measured coefficients by up to 340 μV/K."}, "notes": ["Each mass is that of one parabolic band with as many holes and the same conductivity or Seebeck coefficient. Those are of the holes alone, and count the undoped crystal's own among them.", "While one sign of carrier conducts, the coefficient depends on how the relaxation time changes with energy, and not on its length. The second set of values has scattering in proportion to the density of states, which in doped crystals missed measurements by more, nearly always falling short, and sometimes had the wrong sign. Among undoped semimetals it had the measured sign in CoSi, NbP, NbAs, TaAs and ScAs, but on r²SCAN's bands not in Fe₂VAl.", "Doping only moves the Fermi level in the static crystal's bands, which is crude at 10²¹ per cm³. Phonon drag and polarons are left out, and whether the crystal can be so doped or so heated isn't calculated."], "caution": "Some of these results are doubtful; see the notes after them.", "values": {"net_doping_per_cm3": [1e+18, 1e+19, 1e+20, 1e+21], "seebeck_coefficient_microvolt_per_K": {"300 K": [9, 9, 11, -3], "600 K": [0, 0, 1, 0], "900 K": [-11, -11, -10, -2]}, "seebeck_coefficient_with_scattering_by_density_of_states_microvolt_per_K": {"300 K": [-30, -29, -16, 22], "600 K": [-43, -42, -38, 7], "900 K": [-50, -49, -47, -17]}, "seebeck_coefficient_by_axis_microvolt_per_K": {"a": {"300 K": [37, 37, 34, 23], "600 K": [71, 71, 68, 49], "900 K": [97, 97, 95, 83]}, "c": {"300 K": [8, 8, 10, -4], "600 K": [-2, -2, -1, -2], "900 K": [-14, -14, -13, -6]}}, "conductivity_over_relaxation_time_1e18_per_ohm_m_s": {"300 K": [170, 170, 170, 170], "600 K": [170, 170, 170, 170], "900 K": [180, 180, 180, 170]}, "conductivity_over_relaxation_time_by_axis_1e18_per_ohm_m_s": {"a": {"300 K": [7.1, 7.1, 7.4, 10], "600 K": [6.8, 6.8, 7.1, 10], "900 K": [6.9, 6.9, 7.3, 11]}, "c": {"300 K": [480, 480, 490, 500], "600 K": [500, 500, 500, 500], "900 K": [510, 510, 510, 500]}}, "undoped_seebeck_coefficient_microvolt_per_K": {"300 K": 9, "600 K": 0, "900 K": -11}, "undoped_seebeck_coefficient_with_scattering_by_density_of_states_microvolt_per_K": {"300 K": -30, "600 K": -43, "900 K": -50}, "undoped_seebeck_coefficient_by_axis_microvolt_per_K": {"a": {"300 K": 37, "600 K": 71, "900 K": 97}, "c": {"300 K": 8, "600 K": -2, "900 K": -14}}, "undoped_conductivity_over_relaxation_time_1e18_per_ohm_m_s": {"300 K": 170, "600 K": 170, "900 K": 180}, "undoped_conductivity_over_relaxation_time_by_axis_1e18_per_ohm_m_s": {"a": {"300 K": 7.1, "600 K": 6.8, "900 K": 6.9}, "c": {"300 K": 480, "600 K": 500, "900 K": 520}}, "undoped_carriers_of_each_sign_per_cm3": {"300 K": 8.6e+20, "600 K": 8.7e+20, "900 K": 9.2e+20}, "fermi_level_below_the_valence_band_top_eV": {"300 K": [0.16, 0.16, 0.17, 0.25], "600 K": [0.15, 0.15, 0.16, 0.26], "900 K": [0.14, 0.15, 0.16, 0.26]}, "conductivity_mass_in_electron_masses": {"300 K": [1.2, 1.2, 1.2, 1.5], "600 K": [1.3, 1.3, 1.3, 1.5], "900 K": [1.3, 1.3, 1.4, 1.5]}, "seebeck_mass_in_electron_masses": {"300 K": [1.8, 1.8, 1.8, 1.1], "600 K": [1.6, 1.6, 1.6, 1.2], "900 K": [1.4, 1.4, 1.4, 1.2]}, "doping_at_that_power_factor_per_cm3": {"300 K": 1e+20, "600 K": 4e+20}, "seebeck_coefficient_at_that_power_factor_microvolt_per_K": {"300 K": 11, "600 K": 1}, "overlap_of_these_bands_eV": 0.82}, "structure": {"cell": {"a": 7.941, "c": 6.521}, "sites": [["Li", "6g", 0.2915, 0, 0], ["Li", "6h", 0.0091, 0.6357, 0.25], ["Sb", "2b", 0, 0, 0.25], ["Sb", "4f", "1/3", "2/3", 0.5223]], "relaxed_in": "r²SCAN", "starting_structure": "a measured one from the Crystallography Open Database"}, "ground_state": {"method": "r²SCAN", "program": "dft", "energy_above_hull_meV_per_atom": 0, "magnetic_order": "none"}, "notes_on_the_results": {"notes": ["The undoped crystal's own electrons and holes change the coefficient by 10 μV/K or more up to 10²¹ per cm³ at 300 K, up to 10²¹ at 600 K and up to 10²¹ at 900 K, and the second set's often at heavier doping and lower temperature too. Those values, of which some even have their sign reversed, hang on the overlap, and on giving electrons and holes the same relaxation time. r²SCAN can close a real gap. HSE06 gives these bands no gap.", "The bands have an overlap of 0.82 eV, against an overlap of 0.77 eV without spin–orbit coupling. A narrow gap or an overlap can change much with the method, and these results with it.", "Within 0.3 eV of their top, the valence bands have maxima at K (2 valleys) and at a point near k = (0, 0, 0.2) (2 valleys, 0.08 eV lower). Here k is in the reciprocal axes of the conventional cell. Valleys with a barrier of under 15 meV between them count as one.", "BoltzTraP2 interpolated the bands from 579 k-points that symmetry leaves distinct, and misses further points in and around the overlap by about 7 meV.", "If the real crystal has a gap, even HSE06 may leave it too narrow or closed, since the structure was relaxed without one, which can move the bonds that set it.", "The undoped values hang on the overlap, and the coefficient above all on the assumption that electrons and holes have the same relaxation time. At 300 K the two sets disagree even in its sign, so the bands alone don't settle it.", "The values without an axis are for grains of all orientations side by side. It can conduct under 5% as well in the plane of a and b as it does at best, so the coefficient there is of little use, and a few carriers of the other sign can set it.", "The highest power factor is sought among the dopings of 10¹⁷ to 10²¹ per cm³ that give the coefficient the carriers' own sign, and leave the Fermi level within 0.5 eV of the overlap. At 900 K there is no such doping. At 300 and 600 K its coefficient is under 100 μV/K in size, so the carriers' own conduction of heat would leave a poor thermoelectric."]}, "run_times": {"this_property": ["r²SCAN+SOC single point with band energies, 4 runs (18 atoms, 189 k-points): from 15 s (bands at 20 k-points) to 7.5 min (bands at 240 k-points) on 16 vCPUs, summing to 12 min.", "BoltzTraP2, band interpolation and Boltzmann transport (18 atoms, 24 bands, 579 irreducible k-points): 16 s on 4 vCPUs (AMD EPYC).", "BoltzTraP2, band interpolation and search for valleys (18 atoms, 24 bands, 579 irreducible k-points): 9 s on 4 vCPUs (AMD EPYC).", "Together these used 3.1 vCPU-hours."]}}